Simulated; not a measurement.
{"formula": "Hf11Ni4Zn9", "space_group": "Cmmm", "property": "magnetic ground state among collinear orders", "method": {"name": "r²SCAN", "program": "dft", "known_error": "On metals with no moment on V to Ni or in an f shell in our tests, it told rightly whether a magnet has a net moment or is an antiferromagnet in 4 of 7, gave moments to 7 of 18 that have no magnetic order, and made weak magnets' moments several times too large. Its competing phases and elements may have used any of our builds. Put on one zero, their energies agreed within 0.13 meV per atom in nine of ten, but about one magnetic run in fifty ended in another state."}, "notes": ["The moments are spins alone, and a site's is that within a sphere whose radius is about 0.4 of its atom's shortest bond.", "A label such as Hf1 counts that element's sites, in the structure's order.", "The values with spin–orbit coupling rest on a further run, with no atom moved and the spins started along c. All the others leave it out.", "r²SCAN can give a metal moments that are too large, or that the real one lacks, and can choose the wrong order."], "caution": "Some of these results are doubtful; see the notes after them.", "structure": {"cell": {"a": 12.82, "b": 19.447, "c": 3.257}, "sites": [["Hf", "2a", 0, 0, 0], ["Hf", "4g", 0.3014, 0, 0], ["Hf", "4i", 0, 0.1641, 0], ["Hf", "4i", 0, 0.3687, 0], ["Hf", "8p", 0.2393, 0.1703, 0], ["Ni", "8q", 0.1522, 0.3998, 0.5], ["Zn", "2c", 0.5, 0, 0.5], ["Zn", "8q", 0.105, 0.2639, 0.5], ["Zn", "8q", 0.1425, 0.0704, 0.5]], "relaxed_in": "r²SCAN", "starting_structure": "a calculated one from the Alexandria database"}, "values": {"magnetic_order": "antiferromagnetic", "kind_of_order_is_decided_in_this_method": false, "net_moment_μB_per_formula_unit": 0.0, "site_moments_μB": {"Hf1": [0.08, -0.08], "Hf3": [0.29, -0.29], "Hf5": [0.07, -0.07]}, "with_spin_orbit": {"sizes_of_spin_moments_μB": {"Hf": {"from": 0.01, "to": 0.29}}}, "without_it_on_the_same_k_points": {"sizes_of_spin_moments_μB": {"Hf": {"from": 0.01, "to": 0.29}}}, "list_of_orders": [{"order": "the ground state's order (spins opposed in none of the Hf3–Hf3 pairs at 3.26 Å, none at 6.38 Å and half at 7.23 Å)", "energy_meV_per_magnetic_atom": -2.6}, {"order": "spins opposed in none of the Hf3–Hf3 pairs at 3.26 Å, all at 6.38 Å and half at 7.23 Å", "energy_meV_per_magnetic_atom": -2.4}, {"order": "spins opposed in none of the Hf3–Hf3 pairs at 3.26 Å, none at 6.38 Å and all at 7.23 Å", "energy_meV_per_magnetic_atom": -1.7}, {"order": "spins opposed in none of the Hf3–Hf3 pairs at 3.26 Å, all at 6.38 Å and none at 7.23 Å", "energy_meV_per_magnetic_atom": -1.5}, {"order": "parallel spins", "energy_meV_per_magnetic_atom": 0}, {"order": "spins opposed in all of the Hf3–Hf3 pairs at 3.26 Å, none at 6.38 Å and all at 7.23 Å", "energy_meV_per_magnetic_atom": 0.1}]}, "ground_state": {"method": "r²SCAN", "program": "dft", "energy_above_hull_meV_per_atom": 3}, "notes_on_the_results": {"notes": ["By their coarse meshes of k-points, the list's energies can be several meV off.", "The magnetic order is undecided, since the lowest states are too close to rank with confidence. One of them has a net moment of 1.7 μB per formula unit, and the values are for another. Spins are parallel out to 7.17 Å, and opposed in half of the Hf3–Hf3 pairs at 7.23 Å and in half at 7.93 Å. The spins form (110) layers 3.5 to 7.2 Å apart, two up and two down.", "This is the lowest state found from 14 collinear starts. The list's distances and energies, per magnetic atom, are from rougher runs with fewer k-points, on the structure relaxed from parallel spins. With the full k-points, and relaxed only where that promised a gain, this state lies 1.9 meV per magnetic atom below parallel spins. Relaxing this order promised next to no gain, so its structure is the one to which the parallel start relaxed. The list leaves out further states, from +0.4 up. The atoms that count as magnetic here are 2/11 of the Hf."]}}